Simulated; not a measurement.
{"formula": "Pb4(CO3)Cl6·H2O", "space_group": "P2_1/m", "property": "band gap", "method": {"name": "HSE06, without phonons or spin–orbit coupling, but for the values that name the coupling", "program": "dft", "known_error": "In our tests on ten halides of Tl or Pb, HSE06 without spin–orbit coupling missed the measured gap by 0.3 eV on average, either way."}, "notes": ["HSE06's band edges were sought on its k-mesh, at points where the ground state's bands lie at or near their edges, and where its own levels pointed to a narrower gap. So a place that symmetry doesn't fix is usually taken from those bands, and is only rough.", "The change that spin–orbit coupling makes to the gap is from HSE06 made self-consistent with it.", "In our tests on five halides of Tl or Pb, HSE06's gap with the coupling was 0.4 to 1.0 eV narrower than the measured one.", "Coordinates of k are in the reciprocal axes of the conventional cell."], "structure": {"cell": {"a": 4.176, "b": 9.162, "c": 16.496, "beta": 91.68}, "sites": [["Pb", "2e", 0.2406, 0.25, 0.4631], ["Pb", "2e", 0.2498, 0.25, 0.9856], ["Pb", "4f", 0.3065, 0.5119, 0.7675], ["H", "4f", 0.258, 0.6667, 0.3976], ["C", "2e", 0.9097, 0.25, 0.7446], ["O", "2e", 0.173, 0.25, 0.7883], ["O", "2e", 0.7466, 0.25, 0.5655], ["O", "4f", 0.2094, 0.6273, 0.2788], ["Cl", "2e", 0.2143, 0.25, 0.2821], ["Cl", "2e", 0.7576, 0.25, 0.1043], ["Cl", "4f", 0.2606, 0.5495, 0.0863], ["Cl", "4f", 0.2666, 0.5296, 0.5869]], "relaxed_in": "r²SCAN+rVV10", "starting_structure": "a measured one from the Crystallography Open Database"}, "values": {"band_gap_eV": 4.55, "gap_type": "indirect", "valence_top_at": "zone-boundary point k = (0, 0, 0.5)", "conduction_bottom_at": "near k = (0, 0.39, 0.5)", "least_direct_gap_eV": 4.7, "least_direct_gap_at": "zone-boundary point k = (0, 0, 0.5)", "band_gap_with_spin_orbit_eV": 4.0, "least_direct_gap_with_spin_orbit_eV": 4.04}, "ground_state": {"method": "r²SCAN+rVV10", "program": "dft", "energy_above_hull_meV_per_atom": 0, "band_gap_eV": 3.93, "band_gap_with_spin_orbit_eV": 3.38, "magnetic_order": "none"}, "notes_on_the_results": {"notes": ["At their nearest, the two edges' k-points lie 0.27 Å⁻¹ apart."]}, "run_times": {"this_property": ["HSE06 single point with band energies, 2 runs (34 atoms): 44 s (8 k-points, bands at 3 k-points) and 71 s (10 k-points, bands at 11 k-points) on 16 vCPUs (AMD EPYC).", "HSE06+SOC single point with band energies (34 atoms, 8 k-points, bands at 3 k-points): 12 min on 8 vCPUs (Intel Xeon).", "Together these used 2.1 vCPU-hours."]}}